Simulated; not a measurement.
{"reaction": "Ti(NEt2)4 + HF → TiF(NEt2)3 + HNEt2", "what": "Exchange of NEt2 in tetrakis(diethylamido)titanium with HF, in the gas", "ligands": {"NEt2": "diethylamido"}, "about": "Each species is calculated as one uncharged molecule in vacuum, in its lowest form found, whatever its form in a real solid, liquid or vapour. Molecules are chosen to fill series, and some have never been made.", "series": ["Exchange of NEt2 in M(NEt2)4 with HF, in the gas", "Exchange of X in TiX4 with HF, in the gas", "Exchange of NEt2 in Ti(NEt2)4 with a co-reactant, in the gas"], "method": {"program": "The DFT code, in Gaussian basis sets, with all electrons and scalar relativity (X2C).", "structures": "Shapes, conformers and spins were searched with the learned potential OrbMol-v2. The lowest few of each spin were then relaxed in PBE0-D3(BJ), which also gave the harmonic vibrations. That used x2c-TZVPPall on C and H, and the energies' basis on other atoms.", "energies": "Single points on those structures, each with a search for lower electronic states, in x2c-TZVPPall (quadruple zeta from K on) with added diffuse functions, and with no counterpoise correction. Open shells are unrestricted, and so is a singlet where that lowers it. Each species has the spin that is lowest in ωB97M-V, which is the main method. ωB97M(2) is a double hybrid.", "thermal_terms": "An ideal gas at 1 bar, of rigid rotors with PBE0-D3(BJ)'s unscaled harmonic vibrations. The entropy of modes under about 100 cm⁻¹ is damped by Grimme's formula. Only one conformer counts, so entropies and free energies of floppy molecules are rough. All the methods share these terms, and the spin–orbit shift.", "charges_and_bond_orders": "Intrinsic charges and spin populations come from the DFT code's own form of intrinsic atomic orbitals, and bond orders are Wiberg–Mayer indices in similar orbitals.", "spin_orbit_coupling": "Only degenerate radicals' first-order lowering is counted, from their PBE0 orbitals, or for a free atom from the DFT code's built-in PBE atom."}, "check_against_measurements": "This reaction counts as unchecked, as the check had too few cases like it. On 30 measured exchange enthalpies (nearly all the mean, per ligand, of replacing all of a centre's halides, methyls or hydrides with HF or water), ωB97M-V is off by a mean of 5 kJ/mol (11%), and passes the marks that were set beforehand.", "check_of_the_search": "Of 139 random reactions that were searched again, with 2.5 times the effort and other random starts, 0 of 263 species and 2 of 32 saddles came out over 4 kJ/mol lower. The largest fall in a barrier was 41 kJ/mol (13%). The reaction enthalpies moved by a mean of 0.1 kJ/mol (0.04%). That leaves out 1 whose repeat hadn't ended.", "products_less_reactants": {"enthalpy_at_298_K_kJ_per_mol": {"ωB97M-V": -125.8, "PBE0-D3(BJ)": -122.4, "r²SCAN-D4": -135.3, "ωB97M(2)": -123.9}, "agreement": "The 4 values agree on its sign. They span 13 kJ/mol, or 10% of ωB97M-V's.", "its_parts_kJ_per_mol": {"ωB97M-V electronic energy": -130.8, "spin–orbit shift": 0.0, "PBE0-D3(BJ) zero-point energy": 8.9, "heating to 298 K": -4.0}, "PBE0-D3(BJ)_entropy_at_298_K_J_per_mol_K": 42, "ωB97M-V_Gibbs_energy_at_1_bar_kJ_per_mol": {"298 K": -138, "500 K": -147, "700 K": -155}, "D3(BJ)_dispersion's_part_of_PBE0's_value_kJ_per_mol": 34.9}, "barrier": {"path": "One step, in the reactant's spin, in which one molecule of the co-reactant binds to the centre, and passes a hydrogen to the leaving ligand's donor atom. No other mechanism was searched, and one may be faster. Any complex of the two reactants isn't calculated here. Where a Lewis acid meets a base such as NH3 or H2O, the barrier from their complex can be higher by 100 kJ/mol or more.", "search": "It's the lowest found in 48 tries with the learned potential OrbMol-v2, refined in PBE0-D3(BJ). It was followed downhill to both sides in PBE0-D3(BJ) too.", "check_against_measurements": "This kind of step is unchecked, as the check had no such case. A check on 9 measured activation energies (of β-hydride elimination from alkyls of B, Al and Ga, and of the decay of SiH4, Si2H6 and GeH4) missed its marks, as only 5 gave a saddle in PBE0. With ωB97M-V added for such saddles, 9 of the same cases give one, and ωB97M-V is off by a mean of 10 kJ/mol (6.3%), and most on Si2H6, whose saddle lies under its products. Its changes between like molecules are 83% off, and too few are clear for a verdict.", "notes": ["The saddle lies below the separate reactants, which first bind to each other."], "from_the_separate_reactants_to_the_saddle_without_tunnelling": {"enthalpy_at_298_K_kJ_per_mol": {"ωB97M-V": -42.3, "PBE0-D3(BJ)": -44.4, "r²SCAN-D4": -55.3, "ωB97M(2)": -43.9}, "agreement": "The 4 values agree on its sign. They span 13 kJ/mol, or 31% of ωB97M-V's.", "its_parts_kJ_per_mol": {"ωB97M-V electronic energy": -43.5, "spin–orbit shift": 0.0, "PBE0-D3(BJ) zero-point energy": 8.6, "heating to 298 K": -7.4}, "PBE0-D3(BJ)_entropy_at_298_K_J_per_mol_K": -170, "ωB97M-V_Gibbs_energy_at_1_bar_kJ_per_mol": {"298 K": 8, "500 K": 42, "700 K": 76}, "D3(BJ)_dispersion's_part_of_PBE0's_value_kJ_per_mol": -8.9}, "saddle_in_PBE0-D3(BJ)": {"imaginary_wavenumber_cm⁻¹": 188, "breaking": [{"bond": "F–H", "length_Å": 1.212, "order": 0.32}, {"bond": "Ti–N", "length_Å": 2.098, "order": 0.5}], "forming": [{"bond": "N–H", "length_Å": 1.195, "order": 0.52}, {"bond": "Ti–F", "length_Å": 2.82, "order": 0.06}], "moving_hydrogen's_intrinsic_charge_e": 0.35, "centre's_intrinsic_charge_e": 1.34, "atoms_Å": "Ti 0.000 0.000 0.000; C 1.763 -1.501 3.694; C 1.194 -0.430 2.779; N 0.143 -0.913 1.883; C -1.071 -1.379 2.553; C -1.900 -0.296 3.214; H 1.032 -1.852 4.424; H 2.102 -2.359 3.110; H 2.615 -1.103 4.250; H 0.831 0.418 3.370; H 2.002 -0.045 2.151; H -0.812 -2.144 3.293; H -1.670 -1.897 1.801; H -2.805 -0.727 3.646; H -1.355 0.195 4.024; H -2.193 0.470 2.494; C 3.707 -1.112 -0.440; C 2.463 -0.927 -1.293; N 1.658 0.218 -0.881; C 2.169 1.473 -1.401; C 1.722 1.744 -2.830; H 3.421 -1.377 0.578; H 4.321 -0.209 -0.408; H 4.324 -1.923 -0.834; H 2.746 -0.806 -2.347; H 1.866 -1.835 -1.214; H 3.266 1.471 -1.355; H 1.841 2.297 -0.767; H 0.632 1.800 -2.877; H 2.045 0.952 -3.507; H 2.134 2.687 -3.196; C -1.132 -3.075 -2.176; C -0.961 -1.572 -2.327; N -1.257 -0.824 -1.119; C -2.605 -0.963 -0.606; C -3.697 -0.587 -1.597; H -0.533 -3.430 -1.337; H -0.806 -3.579 -3.088; H -2.175 -3.351 -2.007; H -1.580 -1.200 -3.154; H 0.071 -1.352 -2.604; H -2.702 -0.327 0.282; H -2.783 -1.990 -0.258; H -4.672 -0.611 -1.108; H -3.730 -1.285 -2.435; H -3.540 0.414 -2.003; C -1.499 3.654 -1.029; C -1.794 2.427 -0.180; N -0.614 1.756 0.324; C 0.240 2.566 1.173; C -0.418 3.105 2.433; H -1.023 4.449 -0.452; H -0.841 3.398 -1.861; H -2.428 4.058 -1.437; H -2.349 1.710 -0.783; H -2.456 2.714 0.649; H 0.651 3.411 0.604; H 1.110 1.964 1.459; H -1.232 3.793 2.199; H -0.823 2.298 3.042; H 0.314 3.653 3.029; F 0.828 -2.664 0.412; H 0.542 -1.858 1.271"}}, "rates": {"method": "Transition-state theory for this one path, with no tunnelling or recrossing, for a free precursor molecule in 100 Pa of the co-reactant. It's capped where the step or its reverse would outrun the collisions of hard spheres 5 Å across. Where the two bind by over about 90 kJ/mol, most of the precursor can be held as their complex, and reacts more slowly than this. It's the forward rate alone, in the high-pressure limit, so a small molecule at a reactor's pressure can be far slower, and a surface far faster. The rates aren't checked against measurements, and an error of 10 kJ/mol changes one 8-fold at 300 °C. The methods share their entropies, whose error can be tenfold too, and isn't in the spread.", "200 °C": {"log10_of_the_rate_per_s": {"ωB97M-V": 5.8, "PBE0-D3(BJ)": 6.1, "r²SCAN-D4": 6.9, "ωB97M(2)": 6.0}, "spread_across_methods_in_powers_of_ten": 1.1, "at the cap that the reactants' meeting sets": ["r²SCAN-D4"], "in_ωB97M-V": {"set_by": "the saddle", "ΔH_kJ_per_mol": -44, "log10_of_the_prefactor_of_exp(−ΔH/RT)_per_s": 1.0}}, "300 °C": {"log10_of_the_rate_per_s": {"ωB97M-V": 5.1, "PBE0-D3(BJ)": 5.3, "r²SCAN-D4": 6.3, "ωB97M(2)": 5.2}, "spread_across_methods_in_powers_of_ten": 1.2, "in_ωB97M-V": {"set_by": "the saddle", "ΔH_kJ_per_mol": -45, "log10_of_the_prefactor_of_exp(−ΔH/RT)_per_s": 1.0}}, "400 °C": {"log10_of_the_rate_per_s": {"ωB97M-V": 4.6, "PBE0-D3(BJ)": 4.8, "r²SCAN-D4": 5.6, "ωB97M(2)": 4.7}, "spread_across_methods_in_powers_of_ten": 1.0, "in_ωB97M-V": {"set_by": "the saddle", "ΔH_kJ_per_mol": -45, "log10_of_the_prefactor_of_exp(−ΔH/RT)_per_s": 1.1}}}, "species": [{"species": "Ti(NEt2)4", "name": "tetrakis(diethylamido)titanium", "formula": "C16H40N4Ti", "spin": "singlet", "starts_relaxed": {"by the learned potential": 104, "by DFT, until clearly higher": 2}, "in_PBE0-D3(BJ)": {"bonds_to_the_centre": [{"ligand": "NEt2", "count": 2, "distances_Å": {"Ti–N": 1.918}, "bond_order": 0.95, "relaxed_force_constant_N_per_m": 285, "ligand's_intrinsic_charge_e": -0.34}, {"ligand": "NEt2", "count": 2, "distances_Å": {"Ti–N": 1.902}, "bond_order": 0.95, "relaxed_force_constant_N_per_m": 295, "ligand's_intrinsic_charge_e": -0.32}], "angles_degrees": {"N–Ti–N": [107, 108, 109, 112]}, "centre's_charge_e": {"intrinsic": 1.32, "Bader": 2.12}, "dipole_moment_D": 0.37, "highest_filled_level_eV": -5.61, "orbital_gap_eV": 5.08, "zero_point_energy_kJ_per_mol": 1457.2, "entropy_at_298_K_J_per_mol_K": 799, "strongest_harmonic_infrared_bands_[cm⁻¹,km/mol]": [[905, 214], [1038, 190], [1225, 176], [3046, 206], [3122, 323]], "atoms_Å": "Ti 0.000 0.000 0.000; C 2.257 0.825 2.154; C 1.518 -0.439 2.549; N 0.357 -0.738 1.734; C -0.447 -1.796 2.317; C -1.344 -1.332 3.457; H 2.619 0.772 1.126; H 1.613 1.701 2.236; H 3.118 0.973 2.809; H 2.218 -1.291 2.529; H 1.211 -0.339 3.599; H 0.211 -2.602 2.679; H -1.067 -2.243 1.537; H -1.913 -2.169 3.868; H -0.770 -0.889 4.272; H -2.053 -0.580 3.102; C 3.493 -1.555 -0.693; C 2.094 -1.367 -1.260; N 1.543 -0.033 -1.111; C 2.240 1.026 -1.799; C 2.138 0.950 -3.316; H 3.515 -1.311 0.370; H 4.226 -0.925 -1.201; H 3.812 -2.592 -0.813; H 2.085 -1.677 -2.315; H 1.420 -2.070 -0.751; H 3.300 1.050 -1.509; H 1.821 1.975 -1.460; H 1.092 0.961 -3.630; H 2.597 0.040 -3.708; H 2.645 1.800 -3.778; C -3.744 -0.296 -1.064; C -2.673 -0.984 -0.229; N -1.363 -1.038 -0.843; C -1.265 -1.848 -2.036; C -1.378 -3.345 -1.777; H -3.439 0.722 -1.310; H -4.685 -0.250 -0.512; H -3.937 -0.828 -1.997; H -3.017 -1.993 0.043; H -2.582 -0.449 0.723; H -0.304 -1.640 -2.509; H -2.027 -1.552 -2.771; H -1.262 -3.906 -2.707; H -2.348 -3.612 -1.352; H -0.605 -3.672 -1.079; C -0.343 3.837 -1.093; C -0.983 2.463 -0.958; N -0.657 1.768 0.272; C -1.049 2.433 1.493; C -2.547 2.670 1.629; H -0.740 4.536 -0.354; H 0.738 3.783 -0.950; H -0.540 4.255 -2.082; H -0.658 1.837 -1.799; H -2.070 2.568 -1.083; H -0.527 3.396 1.596; H -0.713 1.813 2.326; H -2.927 3.341 0.857; H -3.098 1.730 1.556; H -2.772 3.123 2.597"}}, {"species": "HF", "name": "hydrogen fluoride", "formula": "HF", "smiles": "F", "spin": "singlet"}, {"species": "TiF(NEt2)3", "name": "tris(diethylamido)fluorotitanium", "formula": "C12H30FN3Ti", "spin": "singlet", "starts_relaxed": {"by the learned potential": 60, "by DFT, until clearly higher": 2}, "in_PBE0-D3(BJ)": {"bonds_to_the_centre": [{"ligand": "F", "count": 1, "distances_Å": {"Ti–F": 1.813}, "bond_order": 0.7, "relaxed_force_constant_N_per_m": 335, "ligand's_intrinsic_charge_e": -0.57}, {"ligand": "NEt2", "count": 3, "distances_Å": {"Ti–N": 1.879}, "bond_order": 1.02, "relaxed_force_constant_N_per_m": 326, "ligand's_intrinsic_charge_e": -0.28}], "angles_degrees": {"F–Ti–N": [112], "N–Ti–N": [107]}, "centre's_charge_e": {"intrinsic": 1.39, "Bader": 2.17}, "dipole_moment_D": 2.21, "highest_filled_level_eV": -6.22, "orbital_gap_eV": 5.79, "zero_point_energy_kJ_per_mol": 1098.4, "entropy_at_298_K_J_per_mol_K": 682, "strongest_harmonic_infrared_bands_[cm⁻¹,km/mol]": [[623, 191], [1038, 224], [3007, 147], [3048, 177], [3123, 264]], "atoms_Å": "Ti 0.000 0.000 0.000; F 0.096 1.465 1.065; C 0.542 -3.904 0.120; C 1.277 -2.677 0.642; N 0.396 -1.574 0.948; C -0.321 -1.663 2.208; C 0.542 -1.397 3.432; H -0.187 -4.274 0.843; H 1.243 -4.715 -0.090; H 0.008 -3.662 -0.801; H 1.866 -2.955 1.526; H 1.993 -2.343 -0.112; H -1.141 -0.931 2.193; H -0.812 -2.641 2.297; H -0.051 -1.478 4.346; H 0.964 -0.392 3.383; H 1.364 -2.111 3.505; C -3.308 1.692 -0.464; C -2.234 1.021 -1.305; N -1.717 -0.210 -0.733; C -2.587 -1.361 -0.816; C -2.585 -2.016 -2.189; H -3.656 2.609 -0.944; H -2.909 1.948 0.519; H -4.173 1.042 -0.325; H -2.609 0.838 -2.321; H -1.398 1.723 -1.431; H -2.259 -2.090 -0.073; H -3.615 -1.084 -0.546; H -1.581 -2.361 -2.444; H -2.908 -1.320 -2.967; H -3.260 -2.874 -2.211; C 2.913 1.927 -1.352; C 2.544 0.492 -1.011; N 1.208 0.109 -1.435; C 1.035 -0.119 -2.851; C 1.553 -1.475 -3.308; H 2.222 2.618 -0.866; H 3.926 2.155 -1.011; H 2.878 2.106 -2.428; H 2.614 0.361 0.077; H 3.288 -0.199 -1.431; H 1.527 0.673 -3.430; H -0.031 -0.050 -3.079; H 2.618 -1.589 -3.100; H 1.022 -2.278 -2.793; H 1.410 -1.602 -4.384"}}, {"species": "HNEt2", "name": "diethylamine", "formula": "C4H11N", "smiles": "CCNCC", "spin": "singlet"}], "run_times": ["search over shapes, conformers and spins, with the learned potential OrbMol-v2, 4 runs (2 to 61 atoms): 10 to 3,073 s each on 4 vCPUs (AMD EPYC).", "PBE0-D3(BJ) relaxations and vibrations, in the DFT code (61 atoms): 1,151 s on 32 vCPUs (AMD EPYC).", "single points in four functionals, with PBE0's charges and bond orders, in the DFT code, 2 runs (61 to 63 atoms): 461 to 672 s each on 32 vCPUs (AMD EPYC, Intel Xeon).", "PBE0-D3(BJ) relaxations and vibrations, in the DFT code, 2 runs (2 to 16 atoms): 4 to 40 s each on 4 vCPUs (AMD EPYC).", "single points in four functionals, with PBE0's charges and bond orders, in the DFT code, 2 runs (2 to 16 atoms): 9 to 66 s each on 4 vCPUs (AMD EPYC).", "PBE0-D3(BJ) relaxations and vibrations, in the DFT code (47 atoms): 1,188 s on 16 vCPUs (AMD EPYC).", "single points in four functionals, with PBE0's charges and bond orders, in the DFT code (47 atoms): 531 s on 16 vCPUs (AMD EPYC).", "search for the saddle point, with the learned potential OrbMol-v2 (63 atoms): 6,821 s on 4 vCPUs (AMD EPYC).", "PBE0-D3(BJ) saddle search and vibrations, in the DFT code (63 atoms): 1,888 s on 32 vCPUs (Intel Xeon)."]}